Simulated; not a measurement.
{"material": "amorphous Al₆₃Si₂₂B₁₅ oxide", "family": "silicate glasses and oxynitrides", "design": {"base": "Al", "second": "Si", "second_percent": 22, "third": "B", "third_percent": 15, "fourth": null, "fourth_percent": 0, "nitrogen": 0}, "nominal_atomic_percent": {"Al": 24.14, "B": 5.75, "O": 61.69, "Si": 8.43}, "method": "One cell of this glass, which learned potentials quenched from the melt and DFT then relaxed. One cell's values scatter about the glass's. Springs kept the hot anions from pairing. So fast a quench leaves more disorder than a real glass has, and the composition may really crystallise or unmix. VASP then calculated the cells in r²SCAN+rVV10 at one k-point, without spin. A cell counts as relaxed if no force is over 0.15 eV/Å. A learned potential proposes how the ions follow a strain or a field, and directions in which it slides are pinned. That can leave one cell's modulus a fifth too high. The moduli are Voigt's averages, an upper bound. Neighbours are counted within 1.32 times the cation's usual distance to its three nearest anions, and their means are over the cations. The mean bond length averages each kind of bond's median. The formation energy is from the elements' crystals and molecules, whose runs had their own cutoff and k-meshes, with no correction. The electrons' responses are plain r²SCAN's. The spectrum is of independent electrons on a finer mesh, with the empty bands raised by HSE06's shift. Tauc's line is fitted where α is 30,000 to 200,000 per cm, and no gap is given where it ends well below the cells' lowest transitions. The index is at 633 nm, from ε∞ in a finite field, with that spectrum's dispersion.", "check_against_measurements": {"summary": "Against measurements on dense films and bulk glasses of oxides and oxynitrides, this method's mean error, and its root-mean-square error in a change, were: density 1% low and 5% (45 cases); Young's modulus 18% low and 21% (29 cases); index 1% high and 3% (34 cases); dielectric constant κ 3% low and 37% (76 cases); Tauc gap 13% low and 23% (31 cases, and 1 with no value). Over amorphous materials of all sorts, they were 1% high and 2% for 50 bond lengths, and 1% high and 13% for 53 coordination numbers. No formation energy or thermal conductivity was compared.", "properties": {"density": {"bar": "met", "least_change_taken_as_resolved": "12%"}, "Young's modulus": {"bar": "missed, with an error in a change of 21% (23% among films), against a bar of 11% and 64% for predicting no change", "least_change_taken_as_resolved": "26%"}, "refractive index": {"bar": "missed, with an error in a change of 4.1% among films, against a bar of 3.5% and 19% for predicting no change", "least_change_taken_as_resolved": "7%"}, "dielectric constant κ": {"bar": "missed, with an error in a change of 37% (45% among films), against a bar of 15% and 90% for predicting no change", "least_change_taken_as_resolved": "45%"}, "Tauc gap": {"bar": "missed, with an error in a change of 23%, against a bar of 9% and 39% for predicting no change", "least_change_taken_as_resolved": "26%"}, "mean bond length": {"bar": "missed, with an error in a change of 2.7% among films, against a bar of 2% and 22% for predicting no change", "least_change_taken_as_resolved": "4%"}, "mean coordination number": {"bar": "missed, with an error in a change of 13% (15% among films), against a bar of 10% and 69% for predicting no change", "least_change_taken_as_resolved": "17%"}}}, "atoms_in_the_cell": {"Al": 24, "B": 6, "O": 63, "Si": 9}, "density_g_per_cm3": 2.734, "youngs_modulus_gpa": 99.873, "mean_coordination": 4.256, "mean_bond_length_angstrom": 1.729, "formation_energy_ev_per_atom": -3.016, "static_dielectric_constant": 6.613, "refractive_index": 1.592, "tauc_gap_ev": 6.309, "bulk_modulus_gpa": 72.388, "shear_modulus_gpa": 39.318, "electronic_dielectric_constant": 2.503, "hse06_gap_between_levels_at_gamma_ev": 5.775, "failures": [], "structure_from_the_learned_potential": {"cubic_cell_side_angstrom": 10.64, "positions_angstrom": {"Al": [[1.621, 9.374, 4.763], [10.428, 9.591, 6.921], [5.791, 8.651, 1.738], [1.727, 10.45, 9.175], [1.828, 0.095, 1.855], [9.244, 0.381, 9.769], [0.709, 6.492, 0.021], [4.167, 0.27, 0.349], [7.819, 8.249, 8.314], [3.035, 8.164, 10.604], [2.727, 5.609, 8.699], [4.93, 2.68, 5.413], [3.264, 6.258, 5.62], [2.908, 5.156, 1.27], [6.225, 5.51, 1.616], [9.403, 5.015, 5.818], [2.445, 8.38, 7.312], [0.251, 7.117, 4.814], [0.097, 4.895, 2.683], [9.478, 1.16, 1.891], [3.871, 2.455, 8.537], [2.935, 0.544, 6.619], [8.101, 0.304, 6.794], [3.709, 1.092, 3.708]], "B": [[8.015, 1.894, 4.223], [1.265, 8.071, 2.286], [8.151, 9.308, 0.403], [4.369, 6.679, 3.221], [0.296, 6.746, 7.761], [6.873, 2.394, 1.839]], "O": [[5.3, 4.365, 5.431], [2.296, 10.56, 0.181], [4.369, 9.039, 0.728], [0.015, 10.507, 8.886], [1.788, 9.212, 2.89], [3.202, 6.706, 7.382], [6.71, 4.798, 3.118], [4.509, 6.828, 4.539], [9.824, 0.769, 6.476], [2.98, 6.356, 10.349], [7.113, 2.836, 4.796], [4.107, 2.035, 10.472], [0.413, 0.827, 2.382], [4.873, 4.638, 0.846], [9.691, 6.852, 0.173], [7.673, 0.519, 4.9], [7.33, 3.024, 0.73], [1.467, 7.979, 0.899], [8.379, 6.655, 8.592], [7.231, 5.919, 0.319], [9.58, 1.941, 0.196], [2.572, 8.832, 9.052], [9.41, 2.082, 4.297], [0.515, 8.081, 7.756], [5.687, 2.429, 8.508], [1.108, 5.271, 1.19], [7.341, 8.524, 1.058], [1.245, 2.254, 5.587], [6.031, 9.909, 2.905], [3.982, 1.993, 6.683], [6.058, 9.194, 5.398], [0.889, 6.027, 8.829], [1.097, 3.726, 3.468], [5.745, 0.171, 10.004], [6.273, 0.151, 7.311], [6.118, 8.244, 7.922], [9.729, 3.458, 6.478], [3.153, 4.001, 8.694], [3.522, 0.608, 2.097], [10.09, 5.58, 4.277], [3.259, 6.221, 2.614], [2.377, 4.784, 5.526], [10.55, 8.889, 5.135], [2.055, 7.671, 5.381], [5.452, 7.02, 2.33], [8.027, 1.079, 8.6], [3.456, 2.74, 4.252], [8.931, 10.366, 0.898], [8.299, 9.321, 9.673], [5.237, 1.03, 4.576], [2.75, 0.105, 4.773], [0.585, 7.195, 3.005], [5.526, 2.329, 2.043], [10.456, 6.243, 6.584], [3.936, 9.529, 6.909], [7.816, 1.702, 2.666], [2.954, 3.426, 1.633], [7.74, 5.353, 5.591], [9.48, 3.958, 1.856], [2.719, 1.001, 8.387], [8.641, 9.286, 7.116], [9.061, 4.439, 9.858], [1.568, 9.966, 6.721]], "Si": [[2.026, 3.458, 4.696], [5.53, 9.314, 6.927], [6.27, 10.415, 4.375], [8.928, 3.44, 0.456], [6.742, 4.505, 4.698], [8.54, 6.007, 10.06], [10.253, 2.168, 5.713], [4.382, 3.079, 1.048], [6.362, 1.041, 8.802]]}}, "structure_relaxed_by_dft": {"cubic_cell_side_angstrom": 10.622, "positions_angstrom": {"Al": [[1.616, 9.365, 4.758], [10.411, 9.589, 6.912], [5.786, 8.632, 1.728], [1.724, 10.435, 9.164], [1.827, 0.076, 1.863], [9.237, 0.38, 9.759], [0.703, 6.478, 0.009], [4.159, 0.261, 0.351], [7.819, 8.23, 8.292], [3.028, 8.143, 10.58], [2.728, 5.596, 8.684], [4.93, 2.681, 5.397], [3.262, 6.257, 5.616], [2.897, 5.14, 1.261], [6.213, 5.503, 1.597], [9.37, 5.02, 5.821], [2.443, 8.368, 7.296], [0.235, 7.107, 4.814], [0.094, 4.928, 2.68], [9.468, 1.129, 1.899], [3.865, 2.446, 8.519], [2.933, 0.551, 6.602], [8.09, 0.313, 6.785], [3.713, 1.092, 3.696]], "B": [[7.999, 1.897, 4.219], [1.268, 8.033, 2.28], [8.155, 9.268, 0.408], [4.354, 6.675, 3.211], [0.286, 6.748, 7.751], [6.859, 2.38, 1.835]], "O": [[5.272, 4.373, 5.406], [2.28, 10.537, 0.187], [4.36, 9.014, 0.72], [0.018, 10.492, 8.862], [1.787, 9.174, 2.89], [3.204, 6.7, 7.374], [6.697, 4.789, 3.099], [4.497, 6.841, 4.53], [9.811, 0.779, 6.472], [2.978, 6.344, 10.329], [7.081, 2.836, 4.79], [4.094, 2.021, 10.452], [0.418, 0.81, 2.414], [4.855, 4.628, 0.844], [9.666, 6.835, 0.165], [7.665, 0.521, 4.896], [7.32, 3.013, 0.727], [1.458, 7.959, 0.889], [8.389, 6.634, 8.55], [7.202, 5.905, 0.283], [9.564, 1.928, 0.217], [2.568, 8.822, 9.034], [9.392, 2.102, 4.302], [0.51, 8.082, 7.746], [5.678, 2.431, 8.504], [1.103, 5.26, 1.174], [7.341, 8.487, 1.065], [1.248, 2.26, 5.576], [6.023, 9.894, 2.89], [3.979, 1.998, 6.669], [6.064, 9.175, 5.392], [0.892, 6.027, 8.814], [1.094, 3.756, 3.462], [5.745, 0.17, 10.012], [6.266, 0.153, 7.31], [6.114, 8.228, 7.917], [9.709, 3.469, 6.486], [3.139, 3.984, 8.694], [3.523, 0.587, 2.094], [10.047, 5.576, 4.276], [3.242, 6.202, 2.612], [2.385, 4.778, 5.532], [10.529, 8.881, 5.124], [2.049, 7.662, 5.38], [5.437, 7.005, 2.315], [8.02, 1.076, 8.598], [3.456, 2.739, 4.235], [8.932, 10.333, 0.903], [8.301, 9.29, 9.655], [5.234, 1.024, 4.573], [2.746, 0.112, 4.76], [0.591, 7.146, 3.0], [5.512, 2.321, 2.043], [10.434, 6.245, 6.57], [3.931, 9.511, 6.888], [7.807, 1.694, 2.665], [2.936, 3.411, 1.632], [7.71, 5.361, 5.59], [9.453, 3.995, 1.855], [2.729, 0.987, 8.376], [8.628, 9.277, 7.1], [9.049, 4.417, 9.828], [1.569, 9.952, 6.703]], "Si": [[2.029, 3.464, 4.682], [5.527, 9.3, 6.918], [6.267, 10.393, 4.363], [8.92, 3.436, 0.464], [6.72, 4.514, 4.685], [8.524, 5.983, 10.023], [10.24, 2.181, 5.717], [4.367, 3.065, 1.043], [6.356, 1.045, 8.802]]}}, "run_times": ["melt and quench on the learned potential PET-MAD-S 1.6 (with VASP's single points, to correct its pressure), 6 runs (99 to 102 atoms): 4,167 to 7,602 s each on 4 vCPUs (AMD EPYC, Intel Xeon).", "r²SCAN+rVV10 relaxation in VASP, 6 runs (99 to 102 atoms): 200 to 423 s each on 16 vCPUs (AMD EPYC, Intel Xeon).", "r²SCAN response to a field in VASP, 4 runs (99 to 102 atoms): 650 to 1,181 s each on 16 vCPUs (AMD EPYC, Intel Xeon).", "r²SCAN+rVV10 force constants in VASP, 4 runs (99 to 102 atoms): 459 to 1,015 s each on 16 vCPUs (AMD EPYC, Intel Xeon).", "r²SCAN+rVV10 elastic constants in VASP, 6 runs (99 to 102 atoms): 536 to 787 s each on 16 vCPUs (AMD EPYC, Intel Xeon).", "HSE06 levels in VASP, 4 runs (99 to 102 atoms): 108 to 143 s each on 16 vCPUs (AMD EPYC).", "r²SCAN optical spectrum in VASP, 4 runs (99 to 102 atoms): 368 to 649 s each on 16 vCPUs (AMD EPYC, Intel Xeon).", "r²SCAN response to a field in VASP (again, by damped steps, as the Born charges had missed their sum rule) (102 atoms): 1,574 s on 16 vCPUs (AMD EPYC)."]}